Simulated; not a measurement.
{"formula": "K2SrOsO5", "space_group": "Immm", "property": "relaxed structure and formation energy", "method": {"name": "r²SCAN", "program": "dft", "known_error": "On oxides and halides in our tests, it missed measured formation enthalpies by 0.07 eV per atom and volumes by 1% on average. Its competing phases and elements may have used any of our builds. Put on one zero, their energies agreed within 0.13 meV per atom in nine of ten, but about one magnetic run in fifty ended in another state."}, "notes": ["A learned potential took the relaxation's first steps, and DFT finished it. No distortion of lower symmetry was looked for, except any that an order of spins or orbitals brings, so the crystal may be unstable against one.", "The values with spin–orbit coupling rest on a further run, with no atom moved and the spins started along c. All the others leave it out.", "The hull is built from a list of measured and predicted phases of these elements, in the same method. Most of those were relaxed by a learned potential and then loosely by DFT, which in a few left the potential's cell as it was.", "In our tests the cohesive energies of 22 transition metals missed by 0.4 eV per atom on average, and a compound carries its elements' errors in proportion.", "A label such as O1 counts that element's sites, in the structure's order.", "The formation energy is relative to bcc K, fcc Sr (ferromagnetic in r²SCAN, unlike the real metal; the moments lower that metal by about 8 meV per Sr atom), hcp Os and O₂ molecules.", "Our list of phases has no other structure of this formula, so none was compared.", "Its gap is called direct or indirect in the zone of the magnetic cell, which is twice as large as the crystal's primitive cell and folds its bands.", "Its two gaps alone don't show whether spin–orbit coupling has inverted the bands.", "The magnetic orders were compared without spin–orbit coupling, which is strong on Os, and can change which is lowest.", "r²SCAN can choose the wrong magnetic order, or give one to a crystal that really has none."], "caution": "Some of these results are doubtful; see the notes after them.", "structure": {"cell": {"a": 3.82, "b": 5.685, "c": 12.626}, "sites": [["K", "4i", 0, 0, 0.2816], ["Sr", "2b", 0, 0.5, 0.5], ["Os", "2d", 0.5, 0, 0.5], ["O", "2c", 0.5, 0.5, 0], ["O", "8l", 0, 0.2587, 0.1054]], "relaxed_in": "r²SCAN", "before_relaxation": {"source": "a calculated one from the Alexandria database", "space_group": "Immm", "cell": {"a": 3.792, "b": 5.811, "c": 12.824}, "sites": [["K", "4i", 0, 0, 0.28], ["Sr", "2b", 0, 0.5, 0.5], ["Os", "2d", 0.5, 0, 0.5], ["O", "2c", 0.5, 0.5, 0], ["O", "8l", 0, 0.2577, 0.1055]]}}, "values": {"formation_energy_eV_per_atom": -1.869, "energy_above_hull_meV_per_atom": 34, "cohesive_energy_eV_per_atom": 4.74, "band_gap_eV": 0.14, "gap_is_direct": false, "least_direct_gap_eV": 0.27, "density_g_per_cm3": 5.28, "volume_Å3_per_atom": 15.23, "magnetic_order": "antiferromagnetic", "kind_of_order_is_decided_in_this_method": true, "net_moment_μB_per_formula_unit": 0.0, "formation_energy_with_spin_orbit_eV_per_atom": -1.876, "band_gap_with_spin_orbit_eV": 0.23, "dimensions_of_bonding": 3, "is_polar": false, "nearest_neighbours_Å": {"Os–O": 1.91, "K–O": 2.67, "Sr–O": 2.75}, "neighbours": {"K": "7 O (2 at 2.67, 4 at 2.75 and 1 at 2.76 Å)", "Sr": "10 O (8 at 2.75 and 2 at 2.84 Å)", "Os": "6 O at 1.91 Å [OsO₆ octahedron]", "O1": "2 Os at 1.91 Å (180° apart), 2 K at 2.76 Å and 2 Sr at 2.84 Å", "O2": "1 Os at 1.91 Å, 3 K (1 at 2.67 and 2 at 2.75 Å) and 2 Sr at 2.75 Å"}, "shortest_distances_of_other_pairs_Å": {"K–Os": 3.35, "Sr–Os": 3.42, "K–K": 3.52, "Sr–Sr": 3.82, "Os–Os": 3.82, "K–Sr": 3.96}, "lowest_mixture_of_other_formulas": [{"formula": "K3OsO5", "space_group": "P3_121", "share_of_atoms": 0.5, "formation_energy_eV_per_atom": -1.593, "structure_is_by_analogy": true}, {"formula": "KSr2OsO5", "space_group": "Immm", "share_of_atoms": 0.5, "formation_energy_eV_per_atom": -2.212, "structure_is_from": "Alexandria"}], "energy_above_that_mixture_meV_per_atom": 34}, "notes_on_the_results": {"notes": ["Through its 10 O, Sr shares faces with 2 Sr and 4 Os, and corners with 2 Sr. Through its 6 O, Os shares faces with 4 Sr, and corners with 2 Os (Os–O–Os 180°). That count leaves out K.", "Without a U, the gap in r²SCAN of a compound with moments on an open d shell can be several times too narrow."]}, "run_times": {"relaxation_and_ground_state": ["The learned potential PET-MAD, first guess at the structure, which DFT may not use (9 atoms): 11 s on 4 vCPUs (Intel Xeon).", "r²SCAN single point, 7 runs (9 atoms): from 9 s (192 k-points, light settings) to 27 s (384 k-points, spin-polarised, light settings) on 4 vCPUs (Intel Xeon), summing to 1.9 min.", "r²SCAN single point, 7 runs (spin-polarised): from 13 s (18 atoms, 144 k-points, light settings) to 39 s (36 atoms, 96 k-points, light settings) on 16 vCPUs (Intel Xeon), summing to 2.4 min.", "r²SCAN relaxation, 3 runs (spin-polarised): from 11 s (9 atoms, 648 k-points, 4 steps) to 21 s (9 atoms, 320 k-points, 6 steps) on 16 vCPUs, summing to 47 s.", "r²SCAN single point with band energies, 3 runs (18 atoms, spin-polarised): from 14 s (48 k-points, bands at 10 k-points) to 56 s (135 k-points, bands at 151 k-points) on 16 vCPUs (Intel Xeon), summing to 91 s.", "r²SCAN+SOC single point with band energies, 2 runs (18 atoms, 48 k-points): 26 s (bands at 10 k-points) and 55 s (with a search for the band edges over many further k-points) on 16 vCPUs (Intel Xeon).", "Together these used 1.7 vCPU-hours."]}}